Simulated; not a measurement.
{"formula": "Ba2CuIO6", "space_group": "I4/mmm", "property": "band gap", "method": {"name": "HSE06, without phonons or spin–orbit coupling", "program": "dft", "known_error": "In our tests HSE06 closed several narrow gaps, of up to 0.3 eV, and an optical one of 0.75 eV. A zero can also be false where the real crystal has a lower symmetry."}, "notes": ["The calculation keeps the crystal's symmetry, so it could miss a gap that needs orbitals or charges to order, or atoms to pair.", "The remaining notes are on the crystal's structure and ground state.", "Without a U, r²SCAN can turn an insulating oxide or halide with moments into a metal.", "r²SCAN can give a metal moments that are too large, or that the real one lacks, and can choose the wrong order."], "caution": "Some of these results are doubtful; see the notes after them.", "values": {"band_gap_eV": 0.0}, "structure": {"cell": {"a": 5.833, "c": 8.157}, "sites": [["Ba", "4d", 0, 0.5, 0.25], ["Cu", "2a", 0, 0, 0], ["I", "2b", 0, 0, 0.5], ["O", "4e", 0, 0, 0.2617], ["O", "8h", 0.2649, 0.2649, 0]], "relaxed_in": "r²SCAN", "starting_structure": "a calculated one from the Open Quantum Materials Database"}, "ground_state": {"method": "r²SCAN", "program": "dft", "energy_above_hull_meV_per_atom": 62, "band_gap_eV": 0.0, "band_gap_with_spin_orbit_eV": 0.0, "magnetic_order": "ferromagnetic", "kind_of_order_is_decided_in_this_method": false}, "notes_on_the_results": {"notes": ["HSE06 loses the moments that r²SCAN has, so its result is for a state without any.", "The valence and conduction bands overlap, by at least 0.05 eV.", "It isn't counted as a half-metal in HSE06: the minority spin has a gap of 0.06 eV, but the Fermi level lies at or beyond its upper edge.", "The remaining notes are on the crystal's structure and ground state.", "The magnetic order is undecided, since no order with opposed spins was tried."]}, "run_times": {"this_property": ["HSE06 single point with band energies (10 atoms, 5×5×5 k-mesh, bands at 9 k-points, spin-polarised): 82 s on 16 vCPUs (Intel Xeon).", "PBEsol+U single point (10 atoms, 16 k-points, spin-polarised): 4 s on 4 vCPUs (Intel Xeon).", "HSE06 single point (10 atoms, 5×5×5 k-mesh, spin-polarised): 54 s on 16 vCPUs (Intel Xeon).", "Together these used 37 vCPU-minutes."]}}